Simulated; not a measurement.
{"series": "Core levels after adsorption of the disubstituted silanes, SiH2X2, on α-cristobalite SiO₂(101) with 4.9 single silanols per nm²", "what_changes": "the group X", "about": "These values are gathered from the members' own records, and the series may have further members that aren't given here. A pair of members is compared in the methods that have both. The methods disagree on it if two put it in opposite orders, each by more than any stated margin, and it's otherwise too close to tell if one is within that margin. Signs are counted likewise. A percentage is null where the mean size is within the margin. Agreement between methods doesn't show that they're right.", "quantities": [{"quantity": "Si 2p3/2 binding energy from the clean face's vacuum level, in eV", "methods_and_checks": ["Plane-wave PAW DFT in VASP 6.6.1, as the difference of total energies with and without a core hole, corrected on a surface for the hole's periodic images. Each functional takes the same structure, which r²SCAN+rVV10 in our DFT code relaxed, mostly from a learned potential's proposal. Each element's binding energies are tied to one measured line, so the functionals' agreement on their size shows little, and it's their changes between members that test them. The runs have a frozen core, and on our test molecules r²SCAN's 2p shifts of Al, Si, P and S were on average 6 to 7% larger than all-electron PySCF's, by up to 0.6 eV, and some metals' were off by as large a share or more. A small shift whose initial- and final-state parts nearly cancel can be off by a larger one. A member with unlike atoms of an element gives the sort that its note names. Unless the quantity names an element, that atom can be of another element from one member to the next, as the one that binds comes first. Outside metals each face has its own zero, its vacuum level, so a change of binding energy between faces includes that of their potentials, and spectra wouldn't show it as it stands. Members can differ in their site and coverage, and their own records have the known errors."], "members": [{"member": "SiH2(NMe2)2", "note": "2p3/2 of Si in SiH2(NMe2)2 (which has no bond to the surface), bonded to 2 H and 2 N; its sort is unchecked against measurements", "r²SCAN": 106.83, "HSE06": 106.88, "PBEsol": 106.74}, {"member": "SiH2(NEt2)2", "note": "2p3/2 of Si in SiH2(NEt2)2 (which has no bond to the surface), bonded to 2 H and 2 N; its sort is unchecked against measurements", "r²SCAN": 106.59, "HSE06": 106.64, "PBEsol": 106.5}, {"member": "SiH2(NHtBu)2", "note": "2p3/2 of Si in SiH2(NHtBu)2 (which has no bond to the surface), bonded to 2 H and 2 N; its sort is unchecked against measurements", "r²SCAN": 106.86, "HSE06": 106.9, "PBEsol": 106.78}], "agreement": {"margin": 0.1, "all methods": {"on_each_member's_sign": {"agree": 3, "disagree": 0}, "on_each_pair's_order": {"agree": 2, "disagree": 0, "too_close_to_tell": 1}}, "HSE06 against r²SCAN": {"on_each_member's_sign": {"agree": 3, "disagree": 0}, "on_each_pair's_order": {"agree": 2, "disagree": 0, "too_close_to_tell": 1}, "mean_difference": 0.0467, "mean_absolute_difference_as_percent_of_the_mean_size": 0.0, "mean_absolute_difference_in_changes_between_members_as_percent_of_their_mean_size": 3.7}, "PBEsol against r²SCAN": {"on_each_member's_sign": {"agree": 3, "disagree": 0}, "on_each_pair's_order": {"agree": 2, "disagree": 0, "too_close_to_tell": 1}, "mean_difference": -0.0867, "mean_absolute_difference_as_percent_of_the_mean_size": 0.1, "mean_absolute_difference_in_changes_between_members_as_percent_of_their_mean_size": 3.7}}}, {"quantity": "shift of the named atom's line from the free molecule's, in eV", "methods_and_checks": ["Plane-wave PAW DFT in VASP 6.6.1, as the difference of total energies with and without a core hole, corrected on a surface for the hole's periodic images. Each functional takes the same structure, which r²SCAN+rVV10 in our DFT code relaxed, mostly from a learned potential's proposal. Each element's binding energies are tied to one measured line, so the functionals' agreement on their size shows little, and it's their changes between members that test them. The runs have a frozen core, and on our test molecules r²SCAN's 2p shifts of Al, Si, P and S were on average 6 to 7% larger than all-electron PySCF's, by up to 0.6 eV, and some metals' were off by as large a share or more. A small shift whose initial- and final-state parts nearly cancel can be off by a larger one. A member with unlike atoms of an element gives the sort that its note names. Unless the quantity names an element, that atom can be of another element from one member to the next, as the one that binds comes first. Outside metals each face has its own zero, its vacuum level, so a change of binding energy between faces includes that of their potentials, and spectra wouldn't show it as it stands. Members can differ in their site and coverage, and their own records have the known errors."], "members": [{"member": "SiH2(NMe2)2", "note": "2p3/2 of Si in SiH2(NMe2)2 (which has no bond to the surface), bonded to 2 H and 2 N; counted from free SiH2(NMe2)2's Si bonded to 2 H and 2 N; its sort is unchecked against measurements", "r²SCAN": 0.49, "HSE06": 0.5, "PBEsol": 0.46}, {"member": "SiH2(NEt2)2", "note": "2p3/2 of Si in SiH2(NEt2)2 (which has no bond to the surface), bonded to 2 H and 2 N; counted from free SiH2(NEt2)2's Si bonded to 2 H and 2 N; its sort is unchecked against measurements", "r²SCAN": 0.47, "HSE06": 0.48, "PBEsol": 0.44}, {"member": "SiH2(NHtBu)2", "note": "2p3/2 of Si in SiH2(NHtBu)2 (which has no bond to the surface), bonded to 2 H and 2 N; counted from free SiH2(NHtBu)2's Si bonded to 2 H and 2 N; its sort is unchecked against measurements", "r²SCAN": 0.59, "HSE06": 0.59, "PBEsol": 0.57}], "agreement": {"margin": 0.1, "all methods": {"on_each_member's_sign": {"agree": 3, "disagree": 0}, "on_each_pair's_order": {"agree": 1, "disagree": 0, "too_close_to_tell": 2}}, "HSE06 against r²SCAN": {"on_each_member's_sign": {"agree": 3, "disagree": 0}, "on_each_pair's_order": {"agree": 1, "disagree": 0, "too_close_to_tell": 2}, "mean_difference": 0.00667, "mean_absolute_difference_as_percent_of_the_mean_size": 1.3, "mean_absolute_difference_in_changes_between_members_as_percent_of_their_mean_size": null}, "PBEsol against r²SCAN": {"on_each_member's_sign": {"agree": 3, "disagree": 0}, "on_each_pair's_order": {"agree": 1, "disagree": 0, "too_close_to_tell": 2}, "mean_difference": -0.0267, "mean_absolute_difference_as_percent_of_the_mean_size": 5.2, "mean_absolute_difference_in_changes_between_members_as_percent_of_their_mean_size": null}}}, {"quantity": "N 1s binding energy from the clean face's vacuum level, in eV", "methods_and_checks": ["Plane-wave PAW DFT in VASP 6.6.1, as the difference of total energies with and without a core hole, corrected on a surface for the hole's periodic images. Each functional takes the same structure, which r²SCAN+rVV10 in our DFT code relaxed, mostly from a learned potential's proposal. Each element's binding energies are tied to one measured line, so the functionals' agreement on their size shows little, and it's their changes between members that test them. The runs have a frozen core, and on our test molecules r²SCAN's 2p shifts of Al, Si, P and S were on average 6 to 7% larger than all-electron PySCF's, by up to 0.6 eV, and some metals' were off by as large a share or more. A small shift whose initial- and final-state parts nearly cancel can be off by a larger one. A member with unlike atoms of an element gives the sort that its note names. Unless the quantity names an element, that atom can be of another element from one member to the next, as the one that binds comes first. Outside metals each face has its own zero, its vacuum level, so a change of binding energy between faces includes that of their potentials, and spectra wouldn't show it as it stands. Members can differ in their site and coverage, and their own records have the known errors."], "members": [{"member": "SiH2(NMe2)2", "note": "1s of N in SiH2(NMe2)2 (which has no bond to the surface), bonded to 2 C and Si; its sort is unchecked against measurements", "r²SCAN": 404.69, "HSE06": 404.72, "PBEsol": 404.82}, {"member": "SiH2(NEt2)2", "note": "1s of N in SiH2(NEt2)2 (which has no bond to the surface), bonded to 2 C and Si; its sort is unchecked against measurements", "r²SCAN": 404.21, "HSE06": 404.25, "PBEsol": 404.35}, {"member": "SiH2(NHtBu)2", "note": "1s of N in SiH2(NHtBu)2 (which has no bond to the surface), bonded to H, C and Si; its sort is unchecked against measurements", "r²SCAN": 404.15, "HSE06": 404.19, "PBEsol": 404.24}], "agreement": {"margin": 0.1, "all methods": {"on_each_member's_sign": {"agree": 3, "disagree": 0}, "on_each_pair's_order": {"agree": 2, "disagree": 0, "too_close_to_tell": 1}}, "HSE06 against r²SCAN": {"on_each_member's_sign": {"agree": 3, "disagree": 0}, "on_each_pair's_order": {"agree": 2, "disagree": 0, "too_close_to_tell": 1}, "mean_difference": 0.0367, "mean_absolute_difference_as_percent_of_the_mean_size": 0.0, "mean_absolute_difference_in_changes_between_members_as_percent_of_their_mean_size": 1.9}, "PBEsol against r²SCAN": {"on_each_member's_sign": {"agree": 3, "disagree": 0}, "on_each_pair's_order": {"agree": 2, "disagree": 0, "too_close_to_tell": 1}, "mean_difference": 0.12, "mean_absolute_difference_as_percent_of_the_mean_size": 0.0, "mean_absolute_difference_in_changes_between_members_as_percent_of_their_mean_size": 9.3}}}, {"quantity": "C 1s binding energy from the clean face's vacuum level, in eV", "methods_and_checks": ["Plane-wave PAW DFT in VASP 6.6.1, as the difference of total energies with and without a core hole, corrected on a surface for the hole's periodic images. Each functional takes the same structure, which r²SCAN+rVV10 in our DFT code relaxed, mostly from a learned potential's proposal. Each element's binding energies are tied to one measured line, so the functionals' agreement on their size shows little, and it's their changes between members that test them. The runs have a frozen core, and on our test molecules r²SCAN's 2p shifts of Al, Si, P and S were on average 6 to 7% larger than all-electron PySCF's, by up to 0.6 eV, and some metals' were off by as large a share or more. A small shift whose initial- and final-state parts nearly cancel can be off by a larger one. A member with unlike atoms of an element gives the sort that its note names. Unless the quantity names an element, that atom can be of another element from one member to the next, as the one that binds comes first. Outside metals each face has its own zero, its vacuum level, so a change of binding energy between faces includes that of their potentials, and spectra wouldn't show it as it stands. Members can differ in their site and coverage, and their own records have the known errors."], "members": [{"member": "SiH2(NMe2)2", "note": "1s of C in SiH2(NMe2)2 (which has no bond to the surface), bonded to 3 H and N; its sort is unchecked against measurements", "r²SCAN": 291.65, "HSE06": 291.67, "PBEsol": 291.6}, {"member": "SiH2(NEt2)2", "note": "1s of C in SiH2(NEt2)2 (which has no bond to the surface), bonded to 2 H, N and C; its sort is unchecked against measurements", "r²SCAN": 291.6, "HSE06": 291.64, "PBEsol": 291.59}, {"member": "SiH2(NHtBu)2", "note": "1s of C in SiH2(NHtBu)2 (which has no bond to the surface), bonded to N and 3 C; its sort is unchecked against measurements", "r²SCAN": 291.78, "HSE06": 291.85, "PBEsol": 291.84}], "agreement": {"margin": 0.1, "all methods": {"on_each_member's_sign": {"agree": 3, "disagree": 0}, "on_each_pair's_order": {"agree": 2, "disagree": 0, "too_close_to_tell": 1}}, "HSE06 against r²SCAN": {"on_each_member's_sign": {"agree": 3, "disagree": 0}, "on_each_pair's_order": {"agree": 2, "disagree": 0, "too_close_to_tell": 1}, "mean_difference": 0.0433, "mean_absolute_difference_as_percent_of_the_mean_size": 0.0, "mean_absolute_difference_in_changes_between_members_as_percent_of_their_mean_size": 27.8}, "PBEsol against r²SCAN": {"on_each_member's_sign": {"agree": 3, "disagree": 0}, "on_each_pair's_order": {"agree": 2, "disagree": 0, "too_close_to_tell": 1}, "mean_difference": 0.0, "mean_absolute_difference_as_percent_of_the_mean_size": 0.0, "mean_absolute_difference_in_changes_between_members_as_percent_of_their_mean_size": 61.1}}}]}